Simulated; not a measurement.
{"formula": "Bi2GeTe4", "space_group": "R-3m", "property": "point defect", "of": {"defect": "Bi vacancy"}, "method": {"name": "r²SCAN+rVV10 supercell at one k-point, searched from several starting structures in PBEsol, corrected for its size, and set against HSE06's band edges", "program": "VASP 6.6.1, with our DFT code for the band edges and the permittivity, and pydefect 0.10.1 for the correction", "known_error": "This sort of defect wasn't checked systematically, but donors' levels deeper than 0.1 eV were 0.4 eV from measured ones on average, and anion vacancies' 0.6 eV; formation energies were 0.5 eV off for Schottky and Frenkel pairs, nearly all in halides, and a like calculation of neutral oxygen vacancies was 0.8 eV off."}, "notes": ["Charges from +3 to −3 were calculated, in a supercell of 49 atoms whose images lie 11.5 Å apart. There, at one mean-value k-point, away from Γ, VASP relaxed 49 defect structures with PBEsol, and then, with r²SCAN+rVV10, the best at each charge that the defect held. A relaxation stops, often at its first step in the second functional, once it is predicted to gain under 4 meV more in the first or 8 meV in the second, and that gain is counted. One that runs out of steps may have up to 50 meV left. The size correction (after Kumagai and Oba) uses a static permittivity of 32 to over 200 by axis.", "The remaining notes are on the crystal's structure and ground state.", "Without spin–orbit coupling, the gap in r²SCAN+rVV10 of a compound of Pb, Bi or Po can be far wider than the real one, as it is in PbTe and Bi₂Te₃.", "With spin–orbit coupling a gap in r²SCAN+rVV10 is usually too narrow, so it needn't be nearer the real one than the gap without."], "caution": "Some of these results are doubtful; see the notes after them.", "structure": {"cell": {"a": 4.335, "c": 41.922}, "sites": [["Bi", "6c", 0, 0, 0.4225], ["Ge", "3a", 0, 0, 0], ["Te", "6c", 0, 0, 0.1308], ["Te", "6c", 0, 0, 0.294]], "relaxed_in": "r²SCAN+rVV10", "starting_structure": "a calculated one from the Materials Project"}, "values": {"host_band_gap_eV": 1.0, "stable_charges": [3, -3], "further_charges_may_be_stable": true, "transition_levels": [{"charges": "+3/-3", "above_valence_band_eV": 0.15, "below_conduction_band_eV": 0.86}], "formation_energy_with_fermi_level_at_valence_band_top_eV": {"+3": 0.9, "+2": 1.3, "+1": 1.24, "-3": 1.78}, "formation_energy_with_fermi_level_in_mid_gap_eV": 0.27, "growth_for_these_energies": {"favours_the_defect": "most", "chemical_potentials_from_elements_at_0_K_eV": {"Bi": -0.39}, "in_equilibrium_with": ["the phases into which the crystal would decompose, in its place", "elemental Ge", "solid Bi₂Te₃ from the Materials Project", "solid BiGeTe₃ (structure by analogy)"]}, "capture_of_a_carrier": {"charge_before": 3, "captures": "electron", "zero_phonon_line_eV": 0.6, "relaxation_energy_eV": 0.37, "mean_phonon_energy_meV": 13, "huang_rhys_factor": 29.4, "classical_barrier_to_nonradiative_capture_eV": 0.04, "emission_peak_if_radiative_eV": null, "emission_width_at_300_K_eV": null}}, "ground_state": {"method": "r²SCAN+rVV10", "program": "our DFT code", "energy_above_hull_meV_per_atom": 22, "magnetic_order": "none"}, "notes_on_the_results": {"notes": ["Aligned by the mean electrostatic potential, HSE06's valence-band top lies 0.13 eV below r²SCAN+rVV10's, and its conduction-band bottom 0.08 eV above r²SCAN+rVV10's, whose gap is 0.79 eV with the supercell's settings. Spin–orbit coupling is left out, and may narrow that gap by up to about 1 eV. Unless it is said below, a deep level stays put while those edges move, so its depth changes by that edge's shift.", "The level (+3/−3) takes more than one electron at once (negative U), and there the charge +2 lies 0.26 eV higher, +1 lies 0.04 eV higher, 0 lies 0.43 eV higher by a hydrogen-like estimate, −1 lies 0.28 eV higher by a hydrogen-like estimate and −2 lies 0.14 eV higher by a hydrogen-like estimate.", "At a charge of −3, its 6 nearest Te (at first 3.05 to 3.26 Å away) move about 0.05 Å inwards. At a charge of +3, one Te atom nearby moves 3.5 Å, into the empty site, and then has 5 Te at 2.90 to 3.23 Å.", "At a charge of +1 it or the atoms near it can rearrange, but the best such structure that was found misses being stable by 0.04 eV where it comes nearest: one Te atom nearby moves 2.7 Å, into the empty site, and then has 4 Te at 2.92 to 3.26 Å.", "These energies put the crystal 22 meV per atom above its competing phases of other formulas, which is within the functional's error, so it is taken as level with them, which narrows the chemical potentials' range or fixes them.", "At a charge of +3 the defect can capture an electron from the conduction-band bottom, which frees 0.60 eV. The atoms then move, by 5.8 amu^½ Å in mass-weighted distance, and give 0.37 eV to phonons, so the emission peaks at 0.23 eV. By the forces that set off that motion, the phonons' mean energy is 13 meV, and so the Huang–Rhys factor is 29. That makes the band 0.16 eV wide at half its height in the cold, and 0.33 eV at 300 K. The two states' parabolas cross 0.04 eV up, which is the classical barrier to capture without light. Any error in HSE06's gap passes into these energies. This capture is at the level (+3/+2), 0.41 eV above the valence-band top and 0.60 eV below the conduction-band bottom. That isn't among the levels above, since the state at a charge of +2 misses being stable by 0.26 eV where it comes nearest. In that state, with one unpaired electron and 49% of the atoms' spin on two Te, one Te atom nearby moves 3.1 Å, into the empty site, and then has 5 Te at 2.94 to 3.38 Å. Stiff modes rule the phonons' mean energy, so the Huang–Rhys factor is a lower bound. By these energies so much of what the capture frees goes to phonons that it would hardly give light, so its peak and width are only for information. In our tests in GaN, this method's emission peaks were 0.15 to 0.9 eV too low.", "At a charge of −1 or above, the vacancy's holes can bond the anions around it in many ways. So further starting structures brought those anions together, or moved one towards the empty site. The most promising new structures, if any, were also relaxed in r²SCAN+rVV10, and count where it finds them clearly lower. A still lower one isn't ruled out. That near the valence-band top, and at so high a charge, (+3/−3) may not lie in the gap at all, given the error of the correction for the cell's size.", "With the Fermi level less than 0.41 eV below the conduction-band bottom its energy is below zero, so it would form until it had pushed the Fermi level back.", "At a charge of +3 it has in effect become Te on Bi's site beside a vacancy of Te. No barrier to that change was calculated, so a plain vacancy may persist, with other levels. Only the nearest neighbours are listed, so longer bonds may be left out."]}, "run_times": {"this_property": ["Our DFT code, r²SCAN single point, 2 runs (7 atoms): 5 s (49 k-points) and 6 s (196 k-points) on 4 vCPUs.", "Our DFT code, r²SCAN single point with band energies, 4 runs (7 atoms): from 6 s (49 k-points, bands at 42 k-points) to 17 s (49 k-points, bands at 24 k-points) on 4 vCPUs (Intel Xeon), summing to 42 s.", "Our DFT code, HSE06 single point with band energies (7 atoms, 100 k-points, bands at 6 k-points): 2.0 min on 16 vCPUs (Intel Xeon 6975P-C).", "Our DFT code, r²SCAN DFPT Γ-point phonons, permittivity and Born charges with their ground state (7 atoms, 98 k-points, 784-point k-mesh for the density and further k-points of its own for the field's response): 7.8 min on 4 vCPUs (Intel Xeon 6975P-C).", "Our DFT code, r²SCAN DFPT Γ-point phonons with their ground state (7 atoms, 432 k-points): 5 s on one H100 GPU.", "pydefect, finite-size charge corrections, 52 runs: 2 to 4 s each on 4 vCPUs, summing to 2.2 min.", "Its runs, timed or not, include those on the perfect crystal, and any on an element, but not those behind its hull of competing phases."]}}